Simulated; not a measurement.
{"formula": "Ra2FeNpO6", "space_group": "I4/mmm", "property": "band gap", "method": {"name": "HSE06, without phonons or spin–orbit coupling", "program": "dft", "known_error": "We have no test on such magnets, and in our tests on four magnetic dioxides of actinides HSE06 missed the measured gap by 0.3 eV on average."}, "notes": ["The least direct gap is taken within one spin.", "Spin–orbit coupling, which is left out, splits a partly filled f shell, and may change this gap markedly.", "Coordinates of k are in the reciprocal axes of the conventional cell.", "The remaining notes are on the crystal's structure and ground state.", "Nearly all the compounds of Ra from which the hull is built are copies of like elements' compounds, so a missing competing phase is likelier than usual.", "A partly filled 5f shell has several states in r²SCAN, and a calculation can end in one that is up to 0.1 eV per atom above the lowest, with another gap and another ranking of the magnetic orders.", "The ground state's moments on neptunium are the spins alone, without the orbital moments that spin–orbit coupling brings. The real moments on neptunium, and their order, may be quite different, or they may vanish.", "r²SCAN puts the filled 5f levels of neptunium too high and the empty ones too low, so the real gap may be much wider than r²SCAN's, as it was by 1.5 to 2 eV in our tests of three dioxides.", "r²SCAN+U can choose the wrong magnetic order, or give one to a crystal that really has none.", "With a U, an order of the d orbitals can distort a crystal far more than it really does."], "structure": {"cell": {"a": 6.073, "c": 8.334}, "sites": [["Ra", "4d", 0, 0.5, 0.25], ["Fe", "2a", 0, 0, 0], ["Np", "2b", 0, 0, 0.5], ["O", "4e", 0, 0, 0.2448], ["O", "8h", 0.2607, 0.2607, 0]], "relaxed_in": "r²SCAN+U (U = 2.5 eV on Fe)", "starting_structure": "a guess, made by putting other elements into another crystal's structure, with its cell estimated from like compounds, by learned potentials and a fit to DFT's volumes"}, "values": {"band_gap_eV": 1.85, "gap_type": "between opposite spins", "valence_top_at": "zone-boundary point k = (0.5, 0.5, 0)", "conduction_bottom_at": "zone-boundary point k = (0.5, 0, 0.5)", "least_direct_gap_eV": 2.5, "least_direct_gap_at": "zone-boundary point k = (0.5, 0.5, 0.5)", "band_gap_with_spin_orbit_eV": null, "sizes_of_the_largest_moments_within_atomic_spheres_μB": {"Fe": 3.39, "Np": 1.18}}, "ground_state": {"method": "r²SCAN+U", "program": "dft", "energy_above_hull_meV_per_atom": 0, "band_gap_eV": 1.31, "band_gap_with_spin_orbit_eV": 1.12, "magnetic_order": "ferromagnetic"}, "notes_on_the_results": {"notes": ["The valence top is in the minority spin, and the conduction bottom in the other.", "HSE06 with spin–orbit coupling isn't set up here for magnets. The change that the coupling makes in r²SCAN+U would leave a gap of 1.66 eV, but what it does to this partly filled shell there needn't hold in HSE06.", "The remaining notes are on the crystal's structure and ground state.", "The crystal's relaxation began in space group Fm-3m with 10 atoms in the primitive cell, and didn't keep that symmetry."]}, "run_times": {"this_property": ["HSE06 single point with band energies, 2 runs (10 atoms, 75 k-points, bands at 4 k-points, spin-polarised): 5.6 to 9.2 min each on 16 vCPUs.", "PBEsol+U single point, 2 runs (10 atoms, 16 k-points, spin-polarised): 11 to 13 s each on 4 vCPUs (Intel Xeon).", "PBEsol+U search for the lowest filling of the orbitals (10 atoms, 16 k-points, spin-polarised, light settings): 2.8 min on 4 vCPUs (Intel Xeon).", "Together these used 4.1 vCPU-hours."]}}